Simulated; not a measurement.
{"guest": "Ga", "face": "Al₃Sc(111)", "about": "Ga in place of Al, from the face inwards. That bears on whether it gathers at the face of a growing film of Al3Sc, or is buried in it. The face was cut from the crystal with a = 4.09 Å, with Al and Sc outermost.", "method": "Plane-wave PAW DFT in VASP 6.6.1, with its usual datasets at 450 eV. rev-vdW-DF2 made the structures, from the proposals of the learned potential PET-MAD. RPBE, BEEF-vdW and r²SCAN+rVV10 are single points on those, with all lengths scaled to each one's own lattice. The face is an ideal one, in a small cell with no other defect, and energies are electronic unless they say otherwise. The slab is Al54Sc18, 12.0 Å thick with its lowest 24 atoms held, in a cell of 0.87 nm² by 25.3 Å. Its k-mesh is 2×2 shifted for structures and 4×4 shifted for energies, which are extrapolated from a Gaussian smearing of 0.2 eV, and have a dipole correction. The slab's runs have no spin, and each state was tested for a magnet from one start in rev-vdW-DF2. Against rev-vdW-DF2's, lengths are +1.1% in RPBE, +0.1% in BEEF-vdW, -0.3% in r²SCAN+rVV10. The guest is counted from GaH3 less 3/2 H2, in the gas, and the atom that it replaces from solid Al, which needn't be in equilibrium with this compound.", "search": "One Al atom was replaced in each of 3 of its planes. At each site, PET-MAD relaxed 32 starts up to 1.5 Å off the site, and DFT the lowest one or two that stayed within 2.4 Å of it and left the other atoms on theirs. Any structure in which whole planes of the film had slid was set aside, even if lower, since these values are for the unfaulted film. The guest may be lower between the atoms, on top of the face, or where a neighbour has filled the site, none of which is sought here, and nor is any barrier.", "known_errors": ["Our check against measurements, mostly quoted ones, had only lone atoms in pure metals, with no halogen and only two on a lattice site. It added the interstitials' zero-point energies. For the deepest H's energy against the enthalpy of solution in the bulk, in 14 cases (H), rev-vdW-DF2 was off by a mean 0.11 eV (24% of their mean size), and by 21% in the changes between them, which met our mark. The first figure is 42% in RPBE, 52% in BEEF-vdW and 23% in r²SCAN+rVV10. For the face's state against the deepest, beside the enthalpy of segregation, in 15 cases (C, S, Si and H), rev-vdW-DF2 was off by a mean 0.29 eV (23% of their mean size), and by 56% in the changes between them, which missed our mark. The first figure is 25% in RPBE, 25% in BEEF-vdW and 30% in r²SCAN+rVV10. Those on a lattice site were off by 0.70 eV (50%) and 0.75 eV (79%), against measurements that we had marked beforehand as weak.", "In random samples, the differences between a case's states and tops moved by a mean 0.01 eV (1% of their mean size) and at most 0.10 eV, in 174 cases, with two more k-points each way in rev-vdW-DF2. Lone atoms' formation energies then moved by a mean 0.01 eV (1% of their mean size) and at most 0.14 eV, in 171 cases. The Bader charges' grid wasn't tested.", "Our DFT code, a second code with its own datasets, differed on the energies between states and tops by a mean 0.02 eV (1% of their mean size) and at most 0.14 eV, in 122 cases, and in r²SCAN+rVV10 by a mean 0.02 eV (1% of their mean size) and at most 0.15 eV, in 122 cases. It didn't repeat the formation energies.", "On lattice sites, a larger slab moved those differences in rev-vdW-DF2 by a mean 0.11 eV (13% of their mean size) and at most 0.53 eV, in 18 cases, and the formation energies by a mean 0.09 eV (5% of their mean size) and at most 0.59 eV, in 20 cases.", "Between the atoms, a larger slab moved those differences in rev-vdW-DF2 by a mean 0.08 eV (4% of their mean size) and at most 0.37 eV, in 9 cases, and the formation energies by a mean 0.05 eV (4% of their mean size) and at most 0.20 eV, in 9 cases.", "With three times the starts, on the same potential, 1 of 119 states and 1 of 15 tops were new or over 0.05 eV lower."], "sites": [{"site_under_the_outermost_atoms_Å": 0.0, "the_guest_lies": "in the site", "formation_energy_eV": {"rev-vdW-DF2": -1.73, "RPBE": -1.42, "BEEF-vdW": -1.63, "r²SCAN+rVV10": -1.78, "range": "0.36 eV, 22% of their mean size", "signs": "agree"}, "energy_over_that_at_4.9_Å_eV": {"rev-vdW-DF2": -0.14, "RPBE": -0.19, "BEEF-vdW": -0.23, "r²SCAN+rVV10": -0.11, "range": "0.12 eV, 72% of their mean size", "signs": "agree"}, "in_rev-vdW-DF2": {"move_off_the_site_Å": 0.03, "height_over_the_clean_face's_outermost_atoms_Å": 0.03, "nearest_neighbours_Å": {"Al": [2.86, 2.86, 2.96, 2.96, 3.04, 3.04], "Sc": [2.88, 2.88, 3.12]}, "bader_charge_e": -0.71, "largest_move_of_a_film_atom_Å": 0.03, "it_and_its_neighbours_Å": "Ga 0.00 0.00 0.03; Al 0.00 2.86 -0.05; Al 2.48 1.43 -0.05; Sc 2.47 -1.46 -0.24; Sc -2.50 1.41 -0.24; Al -2.55 -1.49 -0.06; Al -0.01 -2.96 -0.05; Al 1.64 0.00 -2.52; Al -0.82 1.42 -2.52; Sc -0.85 -1.47 -2.58"}}, {"site_under_the_outermost_atoms_Å": 2.5, "the_guest_lies": "in the site", "formation_energy_eV": {"rev-vdW-DF2": -1.62, "RPBE": -1.26, "BEEF-vdW": -1.43, "r²SCAN+rVV10": -1.69, "range": "0.43 eV, 29% of their mean size", "signs": "agree"}, "energy_over_that_at_4.9_Å_eV": {"rev-vdW-DF2": -0.03, "RPBE": -0.02, "BEEF-vdW": -0.03, "r²SCAN+rVV10": -0.02, "range": "0.01 eV, of values near zero", "signs": "too near zero to tell"}, "in_rev-vdW-DF2": {"move_off_the_site_Å": 0.02, "height_over_the_clean_face's_outermost_atoms_Å": -2.51, "nearest_neighbours_Å": {"Sc": [2.8, 2.87, 2.87, 2.9], "Al": [2.85, 2.85, 2.97, 2.97, 2.97, 2.97, 2.99, 2.99]}, "bader_charge_e": -0.95, "largest_move_of_a_film_atom_Å": 0.04, "it_and_its_neighbours_Å": "Ga 0.00 0.00 -2.51; Sc 0.85 1.46 -0.28; Al -2.47 -1.42 -2.51; Al 0.00 -2.85 -2.51; Sc 2.51 -1.40 -2.58; Sc -2.47 1.47 -2.58; Sc -0.81 -1.41 -4.91; Al 2.57 1.49 -2.53; Al 0.00 2.97 -2.53; Al -0.81 1.49 -4.94; Al 1.70 0.04 -4.94; Al 0.83 -1.42 -0.01; Al -1.65 0.01 -0.01"}}, {"site_under_the_outermost_atoms_Å": 4.9, "the_guest_lies": "in the site", "formation_energy_eV": {"rev-vdW-DF2": -1.59, "RPBE": -1.24, "BEEF-vdW": -1.4, "r²SCAN+rVV10": -1.67, "range": "0.43 eV, 29% of their mean size", "signs": "agree"}, "in_rev-vdW-DF2": {"move_off_the_site_Å": 0.0, "height_over_the_clean_face's_outermost_atoms_Å": -4.92, "nearest_neighbours_Å": {"Sc": [2.84, 2.87, 2.87, 2.89], "Al": [2.9, 2.9, 2.92, 2.92, 2.92, 2.92, 2.95, 2.95]}, "bader_charge_e": -0.96, "largest_move_of_a_film_atom_Å": 0.03, "it_and_its_neighbours_Å": "Ga 0.00 0.00 -4.92; Sc 0.83 1.44 -2.62; Sc 2.49 -1.43 -4.92; Sc -2.48 1.45 -4.92; Sc -0.83 -1.43 -7.29; Al -2.51 -1.45 -4.93; Al 0.00 -2.90 -4.93; Al 0.01 2.92 -4.94; Al 2.52 1.46 -4.94; Al -0.82 1.46 -7.31; Al 1.68 0.02 -7.31; Al 0.87 -1.45 -2.51; Al -1.69 0.03 -2.51"}}], "run_times": ["rev-vdW-DF2 single points on a crystal at several volumes in VASP, 2 runs (1 to 4 atoms): 364 to 396 s each on 16 vCPUs (AMD EPYC).", "RPBE single points on a crystal at several volumes in VASP, 2 runs (1 to 4 atoms): 19 to 30 s each on 16 vCPUs (AMD EPYC).", "BEEF-vdW single points on a crystal at several volumes in VASP, 2 runs (1 to 4 atoms): 347 to 408 s each on 16 vCPUs (AMD EPYC).", "r²SCAN+rVV10 single points on a crystal at several volumes in VASP, 2 runs (1 to 4 atoms): 100 to 170 s each on 16 vCPUs (AMD EPYC).", "a search with the learned potential PET-MAD, 4 runs (72 atoms): 43 to 70 s each on 16 vCPUs (AMD EPYC, Intel Xeon).", "rev-vdW-DF2 relaxation of a slab in VASP, with the learned potential PET-MAD choosing the steps, 5 runs (72 atoms): 397 to 516 s each on 16 vCPUs (AMD EPYC, Intel Xeon).", "rev-vdW-DF2 single point on a slab in VASP, with Bader's charges by critic2, 4 runs (72 atoms): 544 to 979 s each on 16 vCPUs (AMD EPYC, Intel Xeon).", "RPBE, BEEF-vdW and r²SCAN+rVV10 single points on a slab in VASP, 4 runs (72 atoms): 2,235 to 4,440 s each on 16 vCPUs (AMD EPYC).", "rev-vdW-DF2 test for spin in VASP, 4 runs (72 atoms): 769 to 4,729 s each on 16 vCPUs (AMD EPYC, Intel Xeon).", "rev-vdW-DF2 relaxation of a molecule, and its single points in four functionals, in VASP, 2 runs (2 to 4 atoms): 132 to 321 s each on 16 vCPUs (AMD EPYC)."]}